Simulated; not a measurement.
{"formula": "Nb18P3O50", "space_group": "P1", "property": "Bader charges", "method": {"name": "r²SCAN, with Bader's analysis of the density", "program": "our DFT code", "known_error": "In our tests on over 100 crystals, our DFT code's and VASP's mean charges of an element differed by 0.01 e in the median, and by about 0.3 e at most, in perchlorates, where our DFT code's match a calculation with all the electrons."}, "notes": ["Sites are numbered by element in the order of the structure's list, and are given only where an element's atoms differ by 0.05 e or more.", "A Bader charge is not an oxidation state: in a salt it's usually smaller, and in an alloy it also counts how the atoms share the space.", "Our own script averages the atoms' charges, and gives any maximum of the density on a bond between two like atoms of a non-metal or metalloid to those atoms.", "Electrons between the atoms, as in an electride, count as an atom's unless the density has a maximum there.", "The remaining notes are on the crystal's structure and ground state.", "Without a U, r²SCAN can turn an insulating oxide or halide with moments into a metal.", "r²SCAN can give a metal moments that are too large, or that the real one lacks, and can choose the wrong order."], "caution": "The crystal's structure or ground state is in some doubt; see the notes after the results.", "structure": {"cell": {"a": 7.599, "b": 11.49, "c": 11.487, "alpha": 87.92, "beta": 78.73, "gamma": 79.18}, "sites": [["Nb", "1a", 0, 0, 0], ["Nb", "1a", 0.0002, 0.5229, 0.4483], ["Nb", "1a", 0.0486, 0.208, 0.5708], ["Nb", "1a", 0.1171, 0.8825, 0.6811], ["Nb", "1a", 0.2866, 0.7664, 0.0866], ["Nb", "1a", 0.3338, 0.4504, 0.2061], ["Nb", "1a", 0.3776, 0.1381, 0.3303], ["Nb", "1a", 0.4042, 0.643, 0.7717], ["Nb", "1a", 0.4352, 0.3245, 0.8904], ["Nb", "1a", 0.4921, 0.0088, 0.016], ["Nb", "1a", 0.505, 0.5128, 0.4553], ["Nb", "1a", 0.5547, 0.1983, 0.5738], ["Nb", "1a", 0.605, 0.8854, 0.7025], ["Nb", "1a", 0.7897, 0.7584, 0.082], ["Nb", "1a", 0.8386, 0.4332, 0.2133], ["Nb", "1a", 0.8866, 0.114, 0.3291], ["Nb", "1a", 0.9084, 0.6398, 0.7678], ["Nb", "1a", 0.9364, 0.3218, 0.8941], ["P", "1a", 0.3319, 0.787, 0.3773], ["P", "1a", 0.5735, 0.866, 0.352], ["P", "1a", 0.8177, 0.8176, 0.4254], ["O", "1a", 0.0033, 0.2537, 0.7243], ["O", "1a", 0.0045, 0.3629, 0.503], ["O", "1a", 0.0198, 0.8179, 0.0873], ["O", "1a", 0.0648, 0.4732, 0.253], ["O", "1a", 0.0759, 0.9359, 0.8466], ["O", "1a", 0.0873, 0.0301, 0.6224], ["O", "1a", 0.122, 0.1229, 0.3823], ["O", "1a", 0.1544, 0.6834, 0.7382], ["O", "1a", 0.1951, 0.3274, 0.8803], ["O", "1a", 0.2114, 0.8159, 0.499], ["O", "1a", 0.2495, 0.959, 0.0367], ["O", "1a", 0.2507, 0.8309, 0.2692], ["O", "1a", 0.2563, 0.499, 0.4063], ["O", "1a", 0.3105, 0.6176, 0.1521], ["O", "1a", 0.3145, 0.189, 0.5244], ["O", "1a", 0.324, 0.7116, 0.9288], ["O", "1a", 0.3456, 0.2911, 0.2763], ["O", "1a", 0.3786, 0.831, 0.6961], ["O", "1a", 0.3793, 0.3935, 0.0553], ["O", "1a", 0.4276, 0.4906, 0.822], ["O", "1a", 0.429, 0.0652, 0.185], ["O", "1a", 0.4294, 0.6588, 0.3631], ["O", "1a", 0.4625, 0.1598, 0.9611], ["O", "1a", 0.4732, 0.5881, 0.5955], ["O", "1a", 0.4741, 0.9836, 0.4097], ["O", "1a", 0.5115, 0.2513, 0.7248], ["O", "1a", 0.52, 0.3586, 0.5099], ["O", "1a", 0.5294, 0.805, 0.06], ["O", "1a", 0.5461, 0.9419, 0.8555], ["O", "1a", 0.5746, 0.028, 0.6263], ["O", "1a", 0.5724, 0.4512, 0.2522], ["O", "1a", 0.6283, 0.1549, 0.3717], ["O", "1a", 0.6476, 0.6892, 0.7616], ["O", "1a", 0.6672, 0.8686, 0.2226], ["O", "1a", 0.696, 0.3238, 0.8892], ["O", "1a", 0.7252, 0.7955, 0.5515], ["O", "1a", 0.7537, 0.9656, 0.0169], ["O", "1a", 0.7617, 0.512, 0.3958], ["O", "1a", 0.7994, 0.6191, 0.1573], ["O", "1a", 0.8191, 0.1751, 0.5292], ["O", "1a", 0.8661, 0.7087, 0.9243], ["O", "1a", 0.8807, 0.8412, 0.71], ["O", "1a", 0.8857, 0.2804, 0.2737], ["O", "1a", 0.8845, 0.9357, 0.4031], ["O", "1a", 0.8883, 0.3926, 0.0544], ["O", "1a", 0.9237, 0.4885, 0.8197], ["O", "1a", 0.9311, 0.0558, 0.1823], ["O", "1a", 0.9488, 0.7052, 0.3773], ["O", "1a", 0.9575, 0.5893, 0.595], ["O", "1a", 0.9765, 0.1579, 0.9581]], "relaxed_in": "r²SCAN", "starting_structure": "a calculated one from the Alexandria database"}, "values": {"mean_charges_e": {"Nb": 2.88, "P": 2.8, "O": -1.21}, "charges_of_unlike_sites_e": {"Nb1": 2.89, "Nb2": 2.88, "Nb3": 2.89, "Nb4": 2.88, "Nb5": 2.88, "Nb6": 2.87, "Nb7": 2.87, "Nb8": 2.86, "Nb9": 2.86, "Nb10": 2.87, "Nb11": 2.87, "Nb12": 2.88, "Nb13": 2.88, "Nb14": 2.87, "Nb15": 2.89, "Nb16": 2.87, "Nb17": 2.9, "Nb18": 2.96, "P1": 3.19, "P2": 2.03, "P3": 3.17, "O1": -1.1, "O2": -1.13, "O3": -1.23, "O4": -1.22, "O5": -1.12, "O6": -1.09, "O7": -1.23, "O8": -1.22, "O9": -1.12, "O10": -1.5, "O11": -1.23, "O12": -1.48, "O13": -1.19, "O14": -1.12, "O15": -1.22, "O16": -1.12, "O17": -1.12, "O18": -1.23, "O19": -1.11, "O20": -1.1, "O21": -1.13, "O22": -1.48, "O23": -1.1, "O24": -1.12, "O25": -1.47, "O26": -1.1, "O27": -1.13, "O28": -1.21, "O29": -1.13, "O30": -1.12, "O31": -1.21, "O32": -1.2, "O33": -1.22, "O34": -1.48, "O35": -1.12, "O36": -1.48, "O37": -1.2, "O38": -1.23, "O39": -1.1, "O40": -1.22, "O41": -1.13, "O42": -1.2, "O43": -1.12, "O44": -1.48, "O45": -1.12, "O46": -1.1, "O47": -1.08, "O48": -1.49, "O49": -1.12, "O50": -1.12}, "mean_basin_volumes_Å3": {"Nb": 9.5, "P": 6.3, "O": 15.1}}, "ground_state": {"method": "r²SCAN", "program": "our DFT code", "energy_above_hull_meV_per_atom": 53, "magnetic_order": "ferromagnetic"}, "notes_on_the_results": {"notes": ["The basins leave out 2% of the cell, where the density is under 0.001 electrons per bohr³.", "The remaining notes are on the crystal's structure and ground state.", "The ground state's Fermi level lies about 0.1 eV above a gap of about 1.7 eV, with 1 electron between them for every 71 atoms. A functional without exact exchange, or a high symmetry, can spread out a carrier that the real crystal traps."]}, "run_times": {"this_property": ["Our DFT code, r²SCAN single point with Bader charges (71 atoms, 112 k-points, spin-polarised): 77 min on 16 vCPUs (Intel Xeon)."]}}